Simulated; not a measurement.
{"formula": "La3Pt2P4", "space_group": "C2/m", "property": "electric field gradients and quadrupole couplings", "method": {"name": "r²SCAN", "program": "dft", "known_error": "In our tests on 74 crystals, 83 quadrupole couplings of various elements lay typically 10% from the measured ones, and within 25% four times in five, though small ones can be far off."}, "notes": ["The gradients are for atoms at rest. Vzz is the tensor's principal value of largest size. A coupling is the size of eQVzz/h, for the isotope's tabulated quadrupole moment Q (Stone, IAEA, INDC(NDS)-0833, 2021). A site's number counts its element's sites in the structure's order.", "Spin–orbit coupling is left out, which can move the gradients at and beside Pt. In our tests it moved some heavy elements' by next to nothing, and Bi's in Bi₂Se₃ by over half."], "caution": "Some of these results are doubtful; see the notes after them.", "structure": {"cell": {"a": 11.018, "b": 4.236, "c": 8.144, "beta": 97.11}, "sites": [["La", "2a", 0, 0, 0], ["La", "4i", 0.3341, 0, 0.3284], ["Pt", "4i", 0.3908, 0, 0.7192], ["P", "4i", 0.061, 0, 0.3934], ["P", "4i", 0.2759, 0, 0.9468]], "relaxed_in": "r²SCAN", "starting_structure": "a calculated one from the Alexandria database"}, "values": {"sites": {"La1": {"Vzz_1e21_V_per_m2": -6.65, "asymmetry": 0.52, "Vzz_axis": "at 68° to its shortest bond (to P)", "isotope": "139La", "quadrupole_coupling_size_MHz": 33.1, "highest_NQR_line_MHz": 6.9}, "La2": {"Vzz_1e21_V_per_m2": 5.83, "asymmetry": 0.69, "Vzz_axis": "along b", "isotope": "139La", "quadrupole_coupling_size_MHz": 29.0, "highest_NQR_line_MHz": 5.91}, "Pt": {"Vzz_1e21_V_per_m2": null}, "P1": {"Vzz_1e21_V_per_m2": 7.25, "asymmetry": 0.74}, "P2": {"Vzz_1e21_V_per_m2": 8.73, "asymmetry": 0.63}}}, "ground_state": {"method": "r²SCAN", "program": "dft", "energy_above_hull_meV_per_atom": 127, "magnetic_order": "none"}, "notes_on_the_results": {"notes": ["In 10²¹ V/m², Vzz comes out as +24.5 (asymmetry 0.25) at Pt. That isn't given as a value, since it's what is left of large parts that cancel, on which our codes have disagreed.", "At P1 and P2, a coarser mesh of k-points may change the gradient by up to a quarter, or by 0.04 × 10²¹ V/m² where it is small."]}, "run_times": {"this_property": ["r²SCAN single point with electric field gradients, 2 runs (9 atoms): 27 s (1,080 k-points) and 33 s (2,430 k-points) on 16 vCPUs (Intel Xeon)."]}}